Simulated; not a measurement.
{"formula": "BaZrSe3", "space_group": "P6_3/mmc", "property": "optical response and colour of a metal", "method": {"name": "r²SCAN+rVV10", "program": "dft", "known_error": "In our tests on 21 metals, its reflectance near 633 nm missed the measured one by 4 percentage points in the median, but by 19 to 28 in copper, TiN and AuAl₂, and in an earlier test by 38 in VN."}, "notes": ["The spectrum is that of independent particles, without local fields or spin–orbit coupling. The free electrons' damping isn't calculated, but taken as 0.1 eV. The transitions between bands are smeared by 0.1 eV, and their lifetimes, which would smooth peaks and dips, are left out.", "A reflectance is a flat surface's at normal incidence, and the colour is that of its mirror reflection in daylight. They and ε are means over polarisations. The film is free-standing and has that mean ε, and the sunlight is AM1.5G. The sphere is far smaller than the wavelength, and a value for a range is a mean over photon energy. The dip is the lowest clear local minimum from 390 to 750 nm, and its place is only rough.", "The remaining notes are on the crystal's structure and ground state.", "A real form can lie above another if it is made at high pressure or temperature. DFT can also misrank two forms, as r²SCAN puts rutile above anatase, and hcp Co above bcc."], "caution": "Some of these results are doubtful; see the notes after them.", "structure": {"cell": {"a": 7.162, "c": 6.387}, "sites": [["Ba", "2c", "1/3", "2/3", 0.25], ["Zr", "2a", 0, 0, 0], ["Se", "6h", 0.8268, 0.6536, 0.25]], "relaxed_in": "r²SCAN+rVV10", "starting_structure": "a calculated one from the Materials Project"}, "values": {"unscreened_plasma_energy_of_free_electrons_eV": null, "polarisation_of_plasmon_and_onset": "none, as they are those of the mean ε", "lowest_plasmon_eV": null, "interband_onset_eV": null, "reflectance_percent": {"450 nm": 30, "550 nm": 32, "633 nm": 28, "650 nm": 28}, "permittivity_at_633_nm": {"ε1": 9.9, "ε2": 3.2}, "dip_in_reflectance": {"wavelength_nm": 400, "reflectance_percent": 24}, "interband_ε2": {"0.5 eV": 4.9, "0.75 eV": 5.5, "1 eV": 13, "1.25 eV": 3.7, "1.5 eV": 2.0, "2 eV": 3.5, "3 eV": 5.2, "5 eV": 7.5}, "colour_CIELAB": {"L*": 63, "a*": -5, "b*": 2, "C*": 6}, "sunlight_absorbed_by_an_opaque_piece_percent": 71, "daylight_through_a_10_nm_film_percent": 52, "width_of_hyperbolic_range_eV": 0.0, "absorption_of_a_small_sphere_in_water_um2_per_um3": {"400 to 700 nm": 9.7, "700 to 1350 nm": 4.4}, "mean_interband_ε2_from_800_to_2500_nm": 6.0}, "ground_state": {"method": "r²SCAN+rVV10", "program": "dft", "energy_above_hull_meV_per_atom": 76, "magnetic_order": "none"}, "notes_on_the_results": {"notes": ["In this method it is a semimetal, whose few free carriers depend on how the Fermi level is smeared. Their plasma energy comes out about 0.4 eV (0.4 across c and 0.3 along c), which is too rough to count as a value, and the plasmon gets none either.", "Up to 8 eV, the mean ε₂ of the transitions between bands has local peaks of 14 at 1.0 eV, 8.3 at 2.6 eV, 11 at 4.5 eV and 8.5 at 5.8 eV. It is already over 1 at 0.3 eV, the lowest energy that is looked at, so no onset is given.", "At 633 nm, depending on the polarisation, it reflects 30% across c and 25% along c, a contrast of 6 points by the unrounded values.", "Between 0.5 and 5 eV, a small sphere of it in water absorbs with its most prominent peak at 1.28 eV, where its cross-section for each volume is 7.9 μm² per μm³ and ε is −0.60 + 5.7i for the polarisation that absorbs most. By 5 eV that cross-section has risen further, to 46. The sphere's plasmon needs ε₁ near −3.5 and a small ε₂.", "From 6.20 eV to 7.38 eV, ε₁ is negative for one polarisation and positive for another, and that is the widest of several such stretches. But to count as hyperbolic it has to be larger in size than ε₂ in both, and no such range is 0.05 eV wide. Within that stretch it comes nearest at 6.80 eV, where ε is −2.1 + 4.8i across c and 1.2 + 4.7i along c.", "The remaining notes are on the crystal's structure and ground state.", "The crystal lies 76 meV per atom above another structure of this formula, one from the Materials Project in space group Pnma.", "The ground state's bands, in r²SCAN+rVV10, touch or overlap only slightly, and that functional can close a real gap."]}, "run_times": {"this_property": ["r²SCAN+rVV10 single point with independent-particle optics (10 atoms, 252 k-points, 98 empty bands): 40 min on 4 vCPUs (AMD EPYC)."]}}